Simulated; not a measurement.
{"formula": "W5Mo4Cr", "space_group": "P4/mmm", "property": "orbital make-up of the electronic states", "method": {"name": "r²SCAN, with Löwdin's projections of the states", "program": "our DFT code", "known_error": "In our tests on 61 crystals, our DFT code and VASP agreed within 0.05 eV on a centre and 1 point on a share nine times in ten, but another choice of orbitals often changes a share by 10 to 60% of itself, and typically moves a centre by 0.1 eV, or by 0.3 for an early metal's d and 0.7 for a metal's p."}, "notes": ["Our DFT code projects the states on free atoms' orbitals, made orthogonal by Löwdin's method, and our own script averages over energy, so counts and shares are approximate.", "A shell's centre is the mean energy of the middle 80% of its filled states, over all its element's atoms, and its marks are the means around their 10% and 90% points. Its count includes its share of the bonds, so a formally empty shell has one too.", "Energies are from the Fermi level, and states are counted down to −17 eV. A shell may have gaps between its marks, so its centre is a mean and needn't be a level. Weight in a distant band can pull a mark far out, and the centre too.", "Densities of states are of both spins, and are converged to about 5%, except beside narrow peaks and in dips. Those at the Fermi level are averaged over about 0.1 eV, so beside a steep edge they take in its tail.", "The rest of the states lies in shells that aren't named, such as most elements' outer s, or in no orbital, as between the atoms. Most metals' empty p shells aren't projected on, so their neighbours' counts and shares take in part of that weight.", "These states are calculated without spin–orbit coupling, which would split W 5d.", "The remaining notes are on the crystal's structure and ground state.", "r²SCAN puts the magnetic metals Cr, Fe and Co too low in energy beside many of their compounds, so one that has been made can seem unstable, most of all where that element is among its competing phases."], "values": {"filled_shells": {"W 5d": {"electrons_per_atom": 4.8, "centre_eV": -3.08, "lower_mark_eV": -5.1, "upper_mark_eV": -1.3}, "Mo 4d": {"electrons_per_atom": 5.3, "centre_eV": -3.05, "lower_mark_eV": -5.2, "upper_mark_eV": -1.1}, "Cr 3d": {"electrons_per_atom": 5.2, "centre_eV": -2.24, "lower_mark_eV": -4.4, "upper_mark_eV": -0.8}}, "states_at_the_fermi_level_per_eV_per_atom": 0.52, "mean_states_per_eV_per_atom_in_ranges_from_the_fermi_level": {"−1.5 to 0 eV": 0.59, "−0.3 to 0 eV": 0.49, "0 to 0.3 eV": 0.4, "0 to 1.5 eV": 0.86}, "shares_at_the_fermi_level_percent": {"Mo 4d": 44, "W 5d": 28, "Cr 3d": 16, "the rest": 12}, "states_at_the_fermi_level_per_eV_per_atom_of_its_element": {"W 5d": 0.29, "Mo 4d": 0.58, "Cr 3d": 0.84}}, "structure": {"cell": {"a": 3.133, "c": 15.649}, "sites": [["W", "1a", 0, 0, 0], ["W", "2g", 0, 0, 0.203], ["W", "2g", 0, 0, 0.4055], ["Mo", "2h", 0.5, 0.5, 0.1016], ["Mo", "2h", 0.5, 0.5, 0.3044], ["Cr", "1d", 0.5, 0.5, 0.5]], "relaxed_in": "r²SCAN", "starting_structure": "a calculated one from the Alexandria database"}, "ground_state": {"method": "r²SCAN", "program": "our DFT code", "energy_above_hull_meV_per_atom": 50, "magnetic_order": "none"}, "notes_on_the_results": {"notes": ["Within 1.5 eV of the Fermi level the density of states, per eV and atom and averaged over about 0.1 eV, is highest (1.31) at +1.45 eV. Within 1.5 eV of the Fermi level it is lowest (0.37) at −0.50 eV."]}, "run_times": {"this_property": ["Our DFT code, r²SCAN single point with density of states (10 atoms, 363 k-points, 2,205-point k-mesh for the density of states): 22 s on 16 vCPUs (AMD EPYC)."]}}